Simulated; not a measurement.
{"formula": "LiCa2TcN4", "space_group": "Pmn2_1", "property": "spin–orbit splittings at the band edges", "method": {"name": "r²SCAN with spin–orbit coupling", "program": "dft", "known_error": "In our tests on 11 semiconductors with no atom heavier than tellurium, r²SCAN's split-off energies were typically 5% under the measured ones (in Carrier and Wei, arXiv:cond-mat/0403409), while its gaps are usually too narrow, and its spin splittings have had only one test against measurement (Sakano et al., arXiv:1205.3005)."}, "notes": ["The bands, and so the gap, were made self-consistent with spin–orbit coupling, with no atom moved.", "Coordinates of k are in the reciprocal axes of the conventional cell.", "The remaining notes are on the crystal's structure and ground state.", "The gap in r²SCAN is typically 20 to 30% too narrow, by our tests."], "values": {"r²SCAN_gap_without_the_coupling_eV": 2.51, "r²SCAN_gap_with_the_coupling_eV": 2.5, "valence_top_at": "near k = (0.29, 0.5, 0)", "conduction_bottom_at": "zone-boundary point k = (0.5, 0.5, 0.5)", "valence_spin_splitting_meV": 5, "conduction_spin_splitting_meV": 0, "conduction_spin_splitting_coefficient_α_eV_Å": "under 0.05"}, "structure": {"cell": {"a": 7.635, "b": 6.232, "c": 5.162}, "sites": [["Li", "2a", 0, 0.1406, 0], ["Ca", "4b", 0.2443, 0.3088, 0.4673], ["Tc", "2a", 0, 0.8312, 0.511], ["N", "2a", 0, 0.0999, 0.3833], ["N", "2a", 0, 0.8528, 0.8539], ["N", "4b", 0.2021, 0.6872, 0.4365]], "relaxed_in": "r²SCAN", "starting_structure": "a calculated one from the Alexandria database"}, "ground_state": {"method": "r²SCAN", "program": "dft", "energy_above_hull_meV_per_atom": 0, "magnetic_order": "none"}, "notes_on_the_results": {"notes": ["Without the coupling, neither edge is a threefold level that lies clear of the other bands, so no split-off energy is given.", "Spins at the valence edge: the band's two branches lie 5.2 meV apart. The edge lies 0.171 Å⁻¹ from the zone-boundary point k = (0.5, 0.5, 0), where time reversal makes them meet, and 38 meV higher than the band there. That is more than the splitting, so the edge has been moved by something else, and no linear coefficient describes it.", "Spins at the conduction edge: the band's two branches lie within 1 meV of each other. Near the zone-boundary point k = (0.5, 0.5, 0.5) they have no splitting that is linear in k, or one with a coefficient under 0.05 eV Å. The fit gives about 0.022, which is too small to be resolved here."]}, "run_times": {"this_property": ["r²SCAN+SOC single point with band energies (16 atoms, 54 k-points, with a search for the band edges over many further k-points): 61 s on 16 vCPUs (Intel Xeon)."]}}